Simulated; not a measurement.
{"material": "amorphous Al₅₃Ta₄₇ oxide", "family": "amorphous high-κ oxides", "design": {"base": "Al", "second": "Ta", "second_percent": 47, "third": null, "third_percent": 0, "fourth": null, "fourth_percent": 0, "nitrogen": 0}, "nominal_atomic_percent": {"Al": 17.85, "O": 66.33, "Ta": 15.82}, "method": "One cell of this glass, which learned potentials quenched from the melt and DFT then relaxed. One cell's values scatter about the glass's. Springs kept the hot anions from pairing. So fast a quench leaves more disorder than a real glass has, and the composition may really crystallise or unmix. VASP then calculated the cells in r²SCAN+rVV10 at one k-point, without spin. A cell counts as relaxed if no force is over 0.15 eV/Å. A learned potential proposes how the ions follow a strain or a field, and directions in which it slides are pinned. That can leave one cell's modulus a fifth too high. The moduli are Voigt's averages, an upper bound. Neighbours are counted within 1.32 times the cation's usual distance to its three nearest anions, and their means are over the cations. The mean bond length averages each kind of bond's median. The formation energy is from the elements' crystals and molecules, whose runs had their own cutoff and k-meshes, with no correction. The electrons' responses are plain r²SCAN's. The spectrum is of independent electrons on a finer mesh, with the empty bands raised by HSE06's shift. Tauc's line is fitted where α is 30,000 to 200,000 per cm, and no gap is given where it ends well below the cells' lowest transitions. The index is at 633 nm, from ε∞ in a finite field, with that spectrum's dispersion.", "check_against_measurements": {"summary": "Against measurements on dense films and bulk glasses of oxides and oxynitrides, this method's mean error, and its root-mean-square error in a change, were: density 1% low and 5% (45 cases); Young's modulus 18% low and 21% (29 cases); index 1% high and 3% (34 cases); dielectric constant κ 3% low and 37% (76 cases); Tauc gap 13% low and 23% (31 cases, and 1 with no value). Over amorphous materials of all sorts, they were 1% high and 2% for 50 bond lengths, and 1% high and 13% for 53 coordination numbers. No formation energy or thermal conductivity was compared.", "properties": {"density": {"bar": "met", "least_change_taken_as_resolved": "12%"}, "Young's modulus": {"bar": "missed, with an error in a change of 21% (23% among films), against a bar of 11% and 64% for predicting no change", "least_change_taken_as_resolved": "26%"}, "refractive index": {"bar": "missed, with an error in a change of 4.1% among films, against a bar of 3.5% and 19% for predicting no change", "least_change_taken_as_resolved": "7%"}, "dielectric constant κ": {"bar": "missed, with an error in a change of 37% (45% among films), against a bar of 15% and 90% for predicting no change", "least_change_taken_as_resolved": "57%"}, "Tauc gap": {"bar": "missed, with an error in a change of 23%, against a bar of 9% and 39% for predicting no change", "least_change_taken_as_resolved": "26%"}, "mean bond length": {"bar": "missed, with an error in a change of 2.7% among films, against a bar of 2% and 22% for predicting no change", "least_change_taken_as_resolved": "4%"}, "mean coordination number": {"bar": "missed, with an error in a change of 13% (15% among films), against a bar of 10% and 69% for predicting no change", "least_change_taken_as_resolved": "17%"}}}, "atoms_in_the_cell": {"Al": 18, "O": 67, "Ta": 16}, "density_g_per_cm3": 5.766, "youngs_modulus_gpa": 107.912, "mean_coordination": 5.088, "mean_bond_length_angstrom": 1.887, "formation_energy_ev_per_atom": -3.116, "static_dielectric_constant": 11.592, "refractive_index": 1.874, "tauc_gap_ev": 5.163, "bulk_modulus_gpa": 80.327, "shear_modulus_gpa": 42.282, "electronic_dielectric_constant": 3.408, "hse06_gap_between_levels_at_gamma_ev": 4.933, "failures": [], "structure_from_the_learned_potential": {"cubic_cell_side_angstrom": 10.878, "positions_angstrom": {"Al": [[6.483, 2.47, 9.042], [6.733, 5.415, 4.394], [4.905, 10.564, 8.733], [8.753, 9.841, 2.0], [4.735, 4.491, 6.206], [1.836, 5.154, 5.672], [4.636, 2.529, 1.126], [7.771, 1.737, 0.738], [7.769, 8.46, 4.766], [1.111, 4.756, 8.737], [1.105, 5.865, 2.733], [3.651, 1.334, 6.652], [9.58, 2.775, 9.024], [7.008, 6.46, 6.957], [2.627, 6.297, 10.69], [0.878, 7.873, 8.922], [6.974, 4.626, 1.411], [8.214, 3.865, 6.759]], "O": [[3.808, 1.09, 8.415], [0.611, 4.046, 2.549], [3.951, 9.89, 10.198], [3.467, 2.317, 10.72], [9.927, 3.231, 7.067], [6.518, 4.719, 6.507], [2.762, 4.79, 9.565], [1.956, 8.017, 0.195], [7.667, 3.031, 2.037], [3.399, 5.612, 6.475], [10.621, 6.19, 1.514], [0.459, 5.976, 4.748], [2.027, 0.971, 6.284], [9.378, 7.882, 5.066], [9.138, 1.694, 10.496], [3.515, 3.162, 2.534], [7.683, 0.322, 1.707], [6.314, 2.088, 10.744], [5.068, 1.083, 2.031], [5.226, 3.655, 8.883], [10.71, 1.37, 8.614], [6.936, 0.923, 4.09], [1.6, 9.723, 4.536], [8.139, 4.282, 4.477], [7.946, 3.24, 8.501], [7.804, 7.805, 7.8], [4.959, 0.699, 5.732], [2.586, 5.048, 3.924], [6.871, 6.986, 5.214], [9.065, 10.154, 8.697], [1.342, 3.346, 5.364], [8.761, 5.64, 6.85], [7.566, 9.144, 3.149], [1.481, 1.288, 3.317], [3.965, 3.037, 6.741], [9.245, 9.685, 0.294], [2.616, 5.568, 1.466], [8.232, 5.048, 0.288], [9.566, 7.385, 9.845], [5.514, 9.213, 1.474], [1.657, 3.072, 8.151], [10.857, 7.91, 7.419], [2.8, 9.821, 2.012], [6.314, 9.593, 9.449], [1.612, 7.532, 3.009], [0.808, 5.432, 7.144], [9.778, 1.864, 3.676], [6.505, 5.72, 2.672], [7.352, 9.797, 5.868], [3.236, 7.943, 5.409], [7.131, 7.629, 10.753], [4.21, 7.103, 2.973], [5.43, 6.795, 7.688], [5.09, 4.641, 4.422], [4.472, 9.424, 7.471], [10.473, 4.184, 9.68], [0.876, 0.316, 0.415], [0.797, 9.575, 9.453], [4.315, 6.917, 10.659], [0.87, 6.254, 9.802], [7.766, 2.251, 5.933], [4.711, 9.719, 3.906], [10.421, 0.672, 5.84], [10.152, 10.072, 2.981], [6.362, 0.926, 8.061], [2.572, 7.596, 8.464], [5.249, 4.237, 1.176]], "Ta": [[1.855, 3.122, 3.448], [8.145, 8.656, 9.349], [5.919, 10.537, 2.816], [4.228, 5.281, 2.665], [2.964, 8.577, 3.631], [5.427, 8.367, 10.757], [3.486, 3.051, 9.031], [6.722, 0.609, 6.157], [3.869, 7.659, 7.153], [2.255, 9.811, 0.263], [0.544, 2.022, 6.82], [0.32, 0.085, 4.192], [10.256, 6.684, 6.181], [9.909, 5.788, 10.781], [10.337, 10.874, 10.019], [8.136, 2.473, 3.879]]}}, "structure_relaxed_by_dft": {"cubic_cell_side_angstrom": 10.864, "positions_angstrom": {"Al": [[6.479, 2.473, 9.034], [6.723, 5.402, 4.408], [4.887, 10.55, 8.696], [8.78, 9.852, 2.034], [4.723, 4.466, 6.197], [1.832, 5.143, 5.655], [4.645, 2.525, 1.113], [7.772, 1.765, 0.763], [7.778, 8.45, 4.778], [1.116, 4.735, 8.724], [1.101, 5.849, 2.745], [3.601, 1.312, 6.598], [9.547, 2.784, 9.008], [7.006, 6.459, 6.968], [2.605, 6.284, 10.68], [0.897, 7.895, 9.039], [6.973, 4.641, 1.395], [8.187, 3.874, 6.699]], "O": [[3.74, 1.058, 8.362], [0.612, 4.023, 2.541], [3.951, 9.881, 10.162], [3.49, 2.264, 10.686], [9.896, 3.234, 6.992], [6.491, 4.73, 6.496], [2.762, 4.763, 9.559], [1.846, 8.035, 0.058], [7.66, 3.06, 2.046], [3.393, 5.579, 6.485], [10.593, 6.159, 1.535], [0.469, 5.986, 4.742], [1.982, 0.973, 6.158], [9.387, 7.899, 5.106], [9.126, 1.728, 10.492], [3.529, 3.157, 2.508], [7.734, 0.371, 1.759], [6.321, 2.106, 10.741], [5.093, 1.094, 2.031], [5.217, 3.646, 8.851], [10.684, 1.409, 8.599], [6.936, 0.906, 4.115], [1.624, 9.678, 4.544], [8.128, 4.266, 4.533], [7.93, 3.237, 8.458], [7.828, 7.793, 7.794], [4.928, 0.684, 5.706], [2.59, 5.034, 3.913], [6.867, 6.98, 5.218], [9.036, 10.185, 8.701], [1.341, 3.35, 5.351], [8.746, 5.635, 6.861], [7.581, 9.14, 3.161], [1.489, 1.267, 3.297], [3.956, 3.008, 6.719], [9.249, 9.707, 0.318], [2.598, 5.565, 1.469], [8.214, 5.04, 0.246], [9.599, 7.422, 9.894], [5.576, 9.236, 1.435], [1.654, 3.058, 8.125], [10.846, 7.856, 7.513], [2.806, 9.739, 1.953], [6.314, 9.573, 9.406], [1.614, 7.52, 2.967], [0.804, 5.4, 7.128], [9.785, 1.862, 3.737], [6.508, 5.701, 2.683], [7.31, 9.761, 5.874], [3.243, 7.882, 5.39], [7.116, 7.6, 10.709], [4.23, 7.096, 2.956], [5.438, 6.805, 7.724], [5.078, 4.633, 4.419], [4.448, 9.404, 7.443], [10.456, 4.172, 9.639], [0.878, 0.356, 0.434], [0.806, 9.665, 9.39], [4.275, 6.92, 10.69], [0.873, 6.199, 9.804], [7.708, 2.251, 5.933], [4.695, 9.697, 3.878], [10.374, 0.631, 5.894], [10.177, 10.07, 3.018], [6.307, 0.935, 8.072], [2.557, 7.561, 8.454], [5.25, 4.241, 1.155]], "Ta": [[1.865, 3.101, 3.44], [8.149, 8.651, 9.345], [5.933, 10.518, 2.815], [4.234, 5.27, 2.65], [2.974, 8.55, 3.618], [5.414, 8.361, 10.718], [3.481, 3.026, 8.998], [6.687, 0.594, 6.157], [3.857, 7.625, 7.152], [2.239, 9.844, 0.219], [0.513, 2.03, 6.802], [0.354, 0.086, 4.249], [10.263, 6.683, 6.218], [9.914, 5.774, 10.769], [10.309, 0.039, 10.018], [8.127, 2.458, 3.884]]}}, "run_times": ["melt and quench on the learned potential PET-MAD-S 1.6 (with VASP's single points, to correct its pressure), 6 runs (101 atoms): 3,006 to 5,783 s each on 4 vCPUs (AMD EPYC, Intel Xeon).", "r²SCAN+rVV10 relaxation in VASP, 6 runs (101 atoms): 255 to 994 s each on 16 vCPUs (AMD EPYC, Intel Xeon).", "r²SCAN response to a field in VASP, 4 runs (101 atoms): 1,113 to 2,173 s each on 16 vCPUs (AMD EPYC, Intel Xeon).", "r²SCAN+rVV10 force constants in VASP, 4 runs (101 atoms): 535 to 836 s each on 16 vCPUs (AMD EPYC, Intel Xeon).", "r²SCAN+rVV10 elastic constants in VASP, 5 runs (101 atoms): 642 to 928 s each on 16 vCPUs (AMD EPYC, Intel Xeon).", "HSE06 levels in VASP, 4 runs (101 atoms): 156 to 222 s each on 16 vCPUs (AMD EPYC, Intel Xeon).", "r²SCAN optical spectrum in VASP, 4 runs (101 atoms): 575 to 915 s each on 16 vCPUs (AMD EPYC, Intel Xeon).", "r²SCAN+rVV10 elastic constants in VASP, with no result: 787 s on 16 vCPUs (Intel Xeon)."]}